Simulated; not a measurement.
{"formula": "Rb3Mn2S4", "space_group": "C2/c", "property": "magnetic ground state among collinear orders", "method": {"name": "r²SCAN+rVV10", "program": "dft", "known_error": "On metals of V to Ni other than oxides and halides in our tests, it told rightly whether a magnet has a net moment or is an antiferromagnet in 82 of 96, made strong magnets' net moments 14% too large on average, and gave moments to 13 of 22 that have no magnetic order. Its competing phases and elements may have used any of our builds. Put on one zero, their energies agreed within 0.13 meV per atom in nine of ten, but about one magnetic run in fifty ended in another state."}, "notes": ["The moments are spins alone, and a site's is that within a sphere whose radius is about 0.4 of its atom's shortest bond.", "A label such as S2 counts that element's sites, in the structure's order.", "Plain r²SCAN's moments in the antiferromagnetic metals that we tested were about right where the measured ones are large, but 1 to 2 μB too high where those are about 2 μB or less. Plain r²SCAN also gives moments, small or large, to many metals that have no magnetic order."], "caution": "Some of these results are doubtful; see the notes after them.", "values": {"magnetic_order": "antiferromagnetic", "kind_of_order_is_decided_in_this_method": true, "net_moment_μB_per_formula_unit": 0.0, "site_moments_μB": {"Mn": [3.81, -3.81], "S2": [0.04, -0.04]}, "list_of_orders": [{"order": "spins opposed in all of the Mn–Mn pairs at 3.08 Å, none at 4.26 Å and none at 6.26 Å", "energy_meV_per_magnetic_atom": -69}, {"order": "the ground state's order (spins opposed in all of the Mn–Mn pairs at 3.08 Å, none at 4.26 Å and all at 6.26 Å)", "energy_meV_per_magnetic_atom": -69}, {"order": "spins opposed in half of the Mn–Mn pairs at 3.08 Å, half at 4.26 Å and half at 6.26 Å", "energy_meV_per_magnetic_atom": -10.2}, {"order": "spins opposed in half of the Mn–Mn pairs at 3.08 Å, half at 4.26 Å and none at 6.26 Å", "energy_meV_per_magnetic_atom": -3.4}, {"order": "parallel spins", "energy_meV_per_magnetic_atom": 0}]}, "structure": {"cell": {"a": 14.259, "b": 10.525, "c": 6.673, "beta": 93.55}, "sites": [["Rb", "4e", 0, 0.096, 0.25], ["Rb", "8f", 0.1156, 0.3646, 0.5288], ["Mn", "8f", 0.2138, 0.1244, 0.9403], ["S", "8f", 0.1284, 0.3093, 0.0164], ["S", "8f", 0.1757, 0.063, 0.6083]], "relaxed_in": "r²SCAN+rVV10", "starting_structure": "a calculated one from the Alexandria database"}, "ground_state": {"method": "r²SCAN+rVV10", "program": "dft", "energy_above_hull_meV_per_atom": 32}, "notes_on_the_results": {"notes": ["By their coarse meshes of k-points, the list's energies can be several meV off.", "Spins are opposed in all of the Mn–Mn pairs at 2.93 Å and in none at 4.24 Å. The spins form alternating (101) layers, 1.1 to 1.8 Å apart.", "This is the lowest state found from ten collinear starts. The list's distances and energies, per Mn, are from rougher runs with fewer k-points, on the structure relaxed from parallel spins. With the two compared states relaxed and with the full k-points, this state lies 94 meV per Mn below parallel spins. The order that is lowest in the list has no final run to set against this one, so the pattern of the opposed spins is in doubt. The list leaves out further states, from +8.0 up."]}}